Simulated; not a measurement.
{"formula": "Ba2Pd5Si4", "space_group": "Fmmm", "property": "relaxed structure and formation energy", "method": {"name": "r²SCAN", "program": "dft", "known_error": "On alloys and other crystals with few anions or none in our tests, it missed measured formation enthalpies by 0.05 eV per atom and volumes by 1.5% on average. Its competing phases and elements may have used any of our builds. Put on one zero, their energies agreed within 0.13 meV per atom in nine of ten, but about one magnetic run in fifty ended in another state."}, "notes": ["A learned potential took the relaxation's first steps, and DFT finished it. No distortion of lower symmetry was looked for, except any that an order of spins or orbitals brings, so the crystal may be unstable against one.", "The hull is built from a list of measured and predicted phases of these elements, in the same method. Most of those were relaxed by a learned potential and then loosely by DFT, which in a few left the potential's cell as it was.", "In our tests the cohesive energies of 22 transition metals missed by 0.4 eV per atom on average, and a compound carries its elements' errors in proportion.", "The states at the Fermi level are averaged over about 0.1 eV.", "A label such as Pd1 counts that element's sites, in the structure's order.", "The formation energy is relative to bcc Ba, fcc Pd (ferromagnetic in r²SCAN, unlike the real metal; the moments lower that metal by about 10 meV per Pd atom) and diamond Si."], "values": {"formation_energy_eV_per_atom": -0.692, "energy_above_hull_meV_per_atom": 69, "cohesive_energy_eV_per_atom": 4.62, "band_gap_eV": 0.0, "states_at_fermi_level_per_eV_per_atom": 0.42, "unenhanced_sommerfeld_coefficient_mJ_per_K2_per_mol_of_atoms": 0.99, "density_g_per_cm3": 6.83, "volume_Å3_per_atom": 20.32, "magnetic_order": "none", "dimensions_of_bonding": 3, "is_polar": false, "nearest_neighbours_Å": {"Pd–Si": 2.44, "Ba–Pd": 3.49}, "neighbours": {"Ba": "10 Pd (4 at 3.49, 2 at 3.58 and 4 at 3.69 Å), 8 Si (2 at 3.52, 4 at 3.57 and 2 at 3.80 Å) and 3 Ba (1 at 3.68 and 2 at 4.16 Å)", "Pd1": "4 Si at 2.44 Å, 4 Pd at 3.20 Å and 4 Ba at 3.58 Å", "Pd2": "4 Si at 2.45 Å, 6 Pd (2 at 3.07, 2 at 3.20 and 2 at 3.25 Å) and 4 Ba at 3.69 Å", "Pd3": "4 Si at 2.44 Å, 4 Pd (2 at 3.07 and 2 at 3.25 Å) and 4 Ba at 3.49 Å", "Si": "5 Pd (3 at 2.44 and 2 at 2.45 Å), 1 Si at 3.27 Å and 3 Ba (1 at 3.52 and 2 at 3.57 Å) [1 more Ba at 3.80 Å]"}, "lowest_mixture_of_other_formulas": [{"formula": "BaPd2Si2", "space_group": "C2/c", "share_of_atoms": 0.455, "formation_energy_eV_per_atom": -0.771, "structure_is_by_analogy": true}, {"formula": "BaPd5Si3", "space_group": "Cmcm", "share_of_atoms": 0.409, "formation_energy_eV_per_atom": -0.736, "structure_is_from": "Alexandria"}, {"formula": "BaPdSi", "space_group": "P2_13", "share_of_atoms": 0.136, "formation_energy_eV_per_atom": -0.803, "structure_is_from": "the Materials Project"}], "energy_above_that_mixture_meV_per_atom": 69}, "structure": {"cell": {"a": 6.13, "b": 11.226, "c": 12.993}, "sites": [["Ba", "8i", 0, 0, 0.3583], ["Pd", "4a", 0, 0, 0], ["Pd", "8e", 0.25, 0.25, 0], ["Pd", "8f", 0.25, 0.25, 0.25], ["Si", "16m", 0, 0.1618, 0.1258]], "relaxed_in": "r²SCAN", "before_relaxation": {"source": "a calculated one from the Alexandria database", "space_group": "Fmmm", "cell": {"a": 6.203, "b": 11.167, "c": 13.186}, "sites": [["Ba", "8i", 0, 0, 0.358], ["Pd", "4a", 0, 0, 0], ["Pd", "8e", 0.25, 0.25, 0], ["Pd", "8f", 0.25, 0.25, 0.25], ["Si", "16m", 0, 0.1625, 0.1262]]}}, "notes_on_the_results": {"notes": ["Another structure of this formula, one built by analogy with a form of Ba₂Pd₅Ge₄, in space group Cmce, lies 69 meV per atom below the crystal. That structure has a formation energy of −0.761 eV per atom and 20.1 Å³ per atom, and is listed with 22 atoms in its primitive cell. On its own mesh of k-points, that structure's gap is zero in r²SCAN.", "No lower state came from starting with parallel spins."]}, "run_times": {"relaxation_and_ground_state": ["The learned potential PET-MAD, first guess at the structure, which DFT may not use (11 atoms): 10 s on 4 vCPUs (AMD EPYC).", "r²SCAN single point, 4 runs (11 atoms): from 15 s (45 k-points, spin-polarised) to 37 s (160 k-points, spin-polarised, light settings) on 4 vCPUs (Intel Xeon), summing to 1.8 min.", "r²SCAN single point (11 atoms, 8×8×8 k-mesh): 17 s on 16 vCPUs (Intel Xeon).", "r²SCAN relaxation (11 atoms, 192 k-points, 6 steps): 15 s on 16 vCPUs (Intel Xeon).", "r²SCAN single point with band energies (11 atoms, 240 k-points, bands at 186 k-points): 46 s on 16 vCPUs (Intel Xeon).", "Together these used 29 vCPU-minutes."]}}